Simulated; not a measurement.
{"formula": "Sr2CrF6", "space_group": "P4_2/mnm", "property": "lattice thermal conductivity", "of": {"temperature_K": 300}, "method": {"name": "harmonic phonons by finite displacements in r²SCAN+U", "program": "Our DFT code for the forces and phonopy 4.13 for the interpolation, with our own scripts for the force constants and sums", "known_error": "In our tests of r²SCAN, 11 of 136 crystals with a measured structure had an imaginary mode, and in 7 crystals whose lowest mode was at 20i to 73i cm⁻¹, VASP's lay within 9 cm⁻¹ of it."}, "notes": ["The remaining notes are on the crystal's structure and ground state.", "In our tests on five chlorides and bromides, the gap in r²SCAN with a U was up to 1.5 eV too narrow. We have tested no fluoride, whose gap may be several eV too narrow.", "r²SCAN+U can choose the wrong magnetic order, or give one to a crystal that really has none."], "caution": "Some of these results are doubtful; see the notes after them.", "values": {"conductivity_W_per_m_K": null}, "structure": {"cell": {"a": 5.215, "c": 11.159}, "sites": [["Sr", "4e", 0, 0, 0.3356], ["Cr", "2a", 0, 0, 0], ["F", "4f", 0.2723, 0.2723, 0], ["F", "8j", 0.3194, 0.3194, 0.344]], "relaxed_in": "r²SCAN+U (U = 1 eV on Cr)", "starting_structure": "a calculated one from the Alexandria database"}, "ground_state": {"method": "r²SCAN+U", "program": "our DFT code", "energy_above_hull_meV_per_atom": 141, "magnetic_order": "ferromagnetic", "kind_of_order_is_decided_in_this_method": false}, "notes_on_the_results": {"notes": ["No conductivity was calculated, since the Boltzmann equation needs every phonon to be real.", "There are imaginary modes at 6 of the 6 wavevectors that were calculated. The lowest calculated mode is 125i cm⁻¹ at Γ. It has 92% of its kinetic energy on F. F moves furthest. So the crystal would distort at 0 K, unless zero-point motion prevents it. Heat can make such a structure stable, which harmonic phonons can't show.", "The remaining notes are on the crystal's structure and ground state.", "The magnetic order is undecided, since the lowest states are too close to rank with confidence.", "The gap depends on the order: in r²SCAN+U and on the same k-points, another state, with opposed spins and no net moment, has a gap that is 0.08 eV wider."]}, "run_times": {"this_property": ["Our DFT code, r²SCAN+U single point (18 atoms, 128 k-points, spin-polarised): 68 s on 4 vCPUs (Intel Xeon).", "Our DFT code, r²SCAN+U single point, 41 runs (spin-polarised): from 19 s (18 atoms, 128 k-points) to 4.0 min (36 atoms, 64 k-points) on 16 vCPUs, summing to 64 min.", "Our DFT code, PBEsol+U single point, 5 runs (18 atoms, spin-polarised): from 13 s (16 k-points, light settings) to 44 s (128 k-points) on 4 vCPUs (Intel Xeon), summing to 1.8 min.", "Our DFT code, PBEsol+U search for the lowest filling of the orbitals, 2 runs (18 atoms, 8 k-points, spin-polarised, light settings): 13 to 39 s each on 4 vCPUs (Intel Xeon).", "Our DFT code, PBEsol+U relaxation (18 atoms, 32 k-points, spin-polarised, 6 steps): 35 s on 4 vCPUs (Intel Xeon).", "Our DFT code, PBEsol+U single point with band energies (18 atoms, 128 k-points, bands at 43 k-points, spin-polarised): 20 s on 16 vCPUs (Intel Xeon).", "Our DFT code, PBEsol+U single point with band energies (18 atoms, 128 k-points, bands at 12 k-points, spin-polarised): 57 s on 4 vCPUs (Intel Xeon).", "Our DFT code, PBEsol+U DFPT permittivity and Born charges with their ground state (18 atoms, 75 k-points, further k-points of its own for the field's response, spin-polarised): 39 s on 16 vCPUs (Intel Xeon).", "phonopy, phonon spectrum and thermal properties from given force constants (18 atoms): 5 s on 4 vCPUs (AMD EPYC).", "phonopy, phonon density of states from given force constants (18 atoms): 2 s on 4 vCPUs (Intel Xeon).", "Together these used 18 vCPU-hours."]}}